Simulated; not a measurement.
{"formula": "NiAu3", "space_group": "P4/mmm", "property": "magnetic ground state among collinear orders", "method": {"name": "r²SCAN", "program": "dft", "known_error": "On metals of V to Ni other than oxides and halides in our tests, it told rightly whether a magnet has a net moment or is an antiferromagnet in 82 of 96, made strong magnets' net moments 14% too large on average, and gave moments to 13 of 22 that have no magnetic order. Its competing phases and elements may have used any of our builds. Put on one zero, their energies agreed within 0.13 meV per atom in nine of ten, but about one magnetic run in fifty ended in another state."}, "notes": ["The moments are spins alone, and a site's is that within a sphere whose radius is about 0.4 of its atom's shortest bond.", "The values with spin–orbit coupling rest on a further run, with no atom moved and the spins started along c. All the others leave it out.", "Plain r²SCAN's moments in the antiferromagnetic metals that we tested were about right where the measured ones are large, but 1 to 2 μB too high where those are about 2 μB or less. Plain r²SCAN also gives moments, small or large, to many metals that have no magnetic order."], "caution": "Some of these results are doubtful; see the notes after them.", "values": {"magnetic_order": "antiferromagnetic", "kind_of_order_is_decided_in_this_method": true, "net_moment_μB_per_formula_unit": 0.0, "site_moments_μB": {"Ni": [0.57, -0.57]}, "with_spin_orbit": {"sizes_of_spin_moments_μB": {"Ni": 0.57}}, "without_it_on_the_same_k_points": {"sizes_of_spin_moments_μB": {"Ni": 0.6}}, "list_of_orders": [{"order": "the ground state's order (spins opposed in all of the Ni–Ni pairs at 2.93 Å and all at 7.31 Å)", "energy_meV_per_magnetic_atom": -19.4}, {"order": "spins opposed in half of the Ni–Ni pairs at 2.93 Å and all at 7.31 Å (0.4 μB on Ni)", "energy_meV_per_magnetic_atom": -0.3}, {"order": "no moments", "energy_meV_per_magnetic_atom": 0}]}, "structure": {"cell": {"a": 2.933, "c": 7.307}, "sites": [["Ni", "1a", 0, 0, 0], ["Au", "1b", 0, 0, 0.5], ["Au", "2h", 0.5, 0.5, 0.2206]], "relaxed_in": "r²SCAN", "starting_structure": "a calculated one from the Alexandria database"}, "ground_state": {"method": "r²SCAN", "program": "dft", "energy_above_hull_meV_per_atom": 54}, "notes_on_the_results": {"notes": ["By their coarse meshes of k-points, the list's energies can be several meV off.", "Learned potentials relaxed some other structures of this formula and put them higher, and DFT didn't calculate them, so one may still be lower.", "Spins are opposed in all of the Ni–Ni pairs at 2.93 Å and in none at 4.15 Å. The spins form alternating (111) layers, 2.0 Å apart. Only some starts reach its moments, and DFT often gives such a metal moments that the real one lacks, so this one's may not be real.", "This is the lowest state found from nine collinear starts. The list's distances and energies, per Ni, are from rougher runs with fewer k-points, on the structure relaxed from parallel spins. With the full k-points, and relaxed only where that promised a gain, this state lies 17.6 meV per Ni below the state without moments. Relaxing this order promised next to no gain, so its structure is the one to which the parallel start relaxed."]}}